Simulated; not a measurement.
{"formula": "Sc11Nb3O24", "space_group": "P1", "property": "point defect", "of": {"defect": "interstitial H"}, "method": {"name": "DD-RSH-CAM supercell at one k-point, with the atoms held where r²SCAN left them after a search in PBEsol, and corrected for its size", "program": "VASP 6.6.1, with our DFT code for the band gap and the permittivities, and pydefect 0.10.1 for the correction", "known_error": "Hydrogen's levels were 0.13 eV from measured ones on average in eight semiconductors, though in wide gaps it came out deep where a shallow state is also seen."}, "notes": ["Charges from +1 to −1 were calculated, in a supercell of 228 atoms whose images lie 9.3 Å apart. There, at one mean-value k-point, away from Γ, VASP relaxed eleven defect structures with PBEsol, and then, with r²SCAN, the best at each charge that the defect held. A relaxation stops, often at its first step in the second functional, once it is predicted to gain under 4 meV more in the first or 8 meV in the second, and that gain is counted. One that runs out of steps may have up to 50 meV left. The size correction (after Kumagai and Oba) uses a static permittivity of 24 to 32 by axis.", "VASP then ran DD-RSH-CAM on four of the defect's structures and on the perfect cell, with the atoms held. Those are the states that were stable in r²SCAN or might become so, and the hybrid hasn't tested any other charge. The valence-band top is the perfect cell's highest level, moved by r²SCAN's step from its k-point to the true top, and the gap of 5.5 eV is DD-RSH-CAM's by our DFT code. DD-RSH-CAM's share of exact exchange falls from 100% at short range to 21% at long range, which is the inverse of the crystal's electronic permittivity, and is half way between at 0.3 Å. Where a band edge is made of d levels whose shell isn't full, DD-RSH-CAM's gap can be far too wide: by 1 to 3 eV in the monoxides from MnO to NiO (Liu et al., 2020, J. Phys.: Condens. Matter 32, 015502). In our tests it is 0.7 eV too wide in TiO₂, whose shell is empty, and in LiCoO₂, whose cobalt has no moment, it is 6.5 eV where HSE06 gives 4.2.", "The exact exchange is cut off at 8.5 Å, the radius of a sphere of the supercell's volume, but the nearest images lie only 9.3 Å apart. A bond's or an ion's electrons spread over an Å or two, so they partly exchange with their own copies, which lowers the valence band, and can put a level in DD-RSH-CAM too high in the gap by perhaps 0.2 eV.", "Only its likeliest places were calculated, so a lower one may have been missed.", "The remaining notes are on the crystal's structure and ground state.", "In a wide-gap oxide of Ti, V, Nb, Ta, Mo or W, the gap in r²SCAN is typically 0 to 15% below the measured edge of absorption, by our tests."], "caution": "Some of these results are doubtful; see the notes after them.", "values": {"stable_charges": null, "transition_levels": null}, "structure": {"cell": {"a": 6.071, "b": 6.115, "c": 23.563, "alpha": 92.93, "beta": 92.93, "gamma": 99.26}, "sites": [["Sc", "1a", 0, 0, 0], ["Sc", "1a", 0.0055, 0.8263, 0.1546], ["Sc", "1a", 0.0232, 0.6618, 0.3032], ["Sc", "1a", 0.0427, 0.3941, 0.5692], ["Sc", "1a", 0.0479, 0.1536, 0.8674], ["Sc", "1a", 0.2276, 0.7498, 0.687], ["Sc", "1a", 0.234, 0.5146, 0.9823], ["Sc", "1a", 0.2733, 0.8998, 0.5533], ["Sc", "1a", 0.2733, 0.4138, 0.1175], ["Sc", "1a", 0.3013, 0.6387, 0.8267], ["Sc", "1a", 0.477, 0.0064, 0.9364], ["Sc", "1a", 0.4869, 0.7766, 0.2312], ["Sc", "1a", 0.5118, 0.5088, 0.4986], ["Sc", "1a", 0.5145, 0.1569, 0.8043], ["Sc", "1a", 0.5517, 0.6571, 0.3664], ["Sc", "1a", 0.7315, 0.2608, 0.1857], ["Sc", "1a", 0.7381, 0.0229, 0.4815], ["Sc", "1a", 0.7719, 0.4114, 0.0548], ["Sc", "1a", 0.8048, 0.1451, 0.326], ["Sc", "1a", 0.8108, 0.91, 0.6149], ["Sc", "1a", 0.9805, 0.5099, 0.4354], ["Sc", "1a", 0.9827, 0.2716, 0.7312], ["Nb", "1a", 0.2561, 0.2452, 0.2491], ["Nb", "1a", 0.2724, 0.0849, 0.404], ["Nb", "1a", 0.5113, 0.3189, 0.6517], ["Nb", "1a", 0.5437, 0.8928, 0.0755], ["Nb", "1a", 0.7535, 0.7491, 0.7492], ["Nb", "1a", 0.7675, 0.5817, 0.9041], ["O", "1a", 0.0245, 0.6197, 0.7584], ["O", "1a", 0.0499, 0.5076, 0.8791], ["O", "1a", 0.0536, 0.7042, 0.608], ["O", "1a", 0.0845, 0.3039, 0.0453], ["O", "1a", 0.1282, 0.1694, 0.172], ["O", "1a", 0.1532, 0.1177, 0.3217], ["O", "1a", 0.1628, 0.7614, 0.3865], ["O", "1a", 0.1593, 0.8335, 0.2342], ["O", "1a", 0.1938, 0.6028, 0.5061], ["O", "1a", 0.2252, 0.2024, 0.946], ["O", "1a", 0.2327, 0.407, 0.6796], ["O", "1a", 0.2357, 0.3003, 0.7982], ["O", "1a", 0.2945, 0.865, 0.0103], ["O", "1a", 0.2966, 0.9541, 0.8564], ["O", "1a", 0.3054, 0.7625, 0.1238], ["O", "1a", 0.3386, 0.536, 0.2941], ["O", "1a", 0.3734, 0.4078, 0.4135], ["O", "1a", 0.388, 0.0683, 0.4811], ["O", "1a", 0.4028, 0.0089, 0.6422], ["O", "1a", 0.4027, 0.3687, 0.5769], ["O", "1a", 0.4438, 0.8414, 0.7572], ["O", "1a", 0.4663, 0.6496, 0.9218], ["O", "1a", 0.4731, 0.4564, 0.1962], ["O", "1a", 0.4883, 0.555, 0.0481], ["O", "1a", 0.5304, 0.1952, 0.1043], ["O", "1a", 0.5327, 0.1291, 0.2585], ["O", "1a", 0.5559, 0.0115, 0.3788], ["O", "1a", 0.5919, 0.8156, 0.5481], ["O", "1a", 0.6299, 0.6677, 0.6707], ["O", "1a", 0.6456, 0.3273, 0.7331], ["O", "1a", 0.6525, 0.6142, 0.822], ["O", "1a", 0.6539, 0.2591, 0.8876], ["O", "1a", 0.6823, 0.0989, 0.0081], ["O", "1a", 0.6976, 0.9175, 0.1693], ["O", "1a", 0.7291, 0.71, 0.446], ["O", "1a", 0.7413, 0.8057, 0.296], ["O", "1a", 0.791, 0.3635, 0.505], ["O", "1a", 0.8019, 0.4606, 0.3561], ["O", "1a", 0.8102, 0.2613, 0.632], ["O", "1a", 0.8316, 0.0376, 0.7946], ["O", "1a", 0.852, 0.8461, 0.0719], ["O", "1a", 0.8632, 0.9067, 0.9145], ["O", "1a", 0.8897, 0.568, 0.9808], ["O", "1a", 0.9134, 0.488, 0.1365], ["O", "1a", 0.9455, 0.3479, 0.2563], ["O", "1a", 0.9725, 0.1528, 0.421], ["O", "1a", 0.9734, 0.9499, 0.6994], ["O", "1a", 0.998, 0.0534, 0.5482]], "relaxed_in": "r²SCAN", "starting_structure": "a calculated one from the Materials Project"}, "ground_state": {"method": "r²SCAN", "program": "our DFT code", "energy_above_hull_meV_per_atom": 12, "magnetic_order": "none"}, "notes_on_the_results": {"notes": ["Its levels in DD-RSH-CAM aren't settled, since the exact exchange reaches too far for a supercell of this shape.", "Counting from the valence-band top, the study from r²SCAN's energies, in HSE06's gap of 4.5 eV, has (+1/−1) at 3.48 eV. That puts (+1/−1) 1.04 eV below HSE06's conduction-band bottom.", "These further numbers aren't settled. By DD-RSH-CAM's own states, at +1, 0 and −1, (+1/0) lies 1.16 eV below the conduction-band bottom, and (0/−1) lies 1.02 eV below the conduction-band bottom.", "Another form of this crystal is 4 meV per atom lower, so this one may be unstable to a distortion that this supercell can't hold."]}, "run_times": {"this_property": ["Our DFT code, r²SCAN DFPT permittivity and Born charges with their ground state (76 atoms, 16 k-points, further k-points of its own for the field's response): 2.3 min on 16 vCPUs (Intel Xeon).", "Our DFT code, RPA@r²SCAN dielectric matrix at one q-point with its ground state (76 atoms, 2 k-points, 3,590 empty bands, 100 eV screening cutoff): 17 min on 16 vCPUs (Intel Xeon).", "Our DFT code, DD-RSH-CAM single point (76 atoms, 9 k-points): 8.7 min on 32 vCPUs (Intel Xeon).", "Our DFT code, DD-RSH-CAM's screened stand-in single point with band energies (76 atoms, 9 k-points, bands at 4 k-points): 20 min on 32 vCPUs (Intel Xeon).", "Our DFT code, r²SCAN single point (76 atoms, 16 k-points): 23 s on 16 vCPUs (AMD EPYC).", "Our DFT code, HSE06 single point with band energies (76 atoms, 9 k-points, bands at 4 k-points): 12 min on 32 vCPUs (AMD EPYC).", "Our DFT code, r²SCAN single point with band energies (76 atoms, 30 k-points, bands at 4 k-points): 50 s on 16 vCPUs (AMD EPYC).", "Our DFT code, r²SCAN DFPT Γ-point phonons, permittivity and Born charges with their ground state (76 atoms, 16 k-points, further k-points of its own for the field's response): 90 min on 16 vCPUs (AMD EPYC).", "pydefect, finite-size charge corrections, 19 runs: 3 to 6 s each on 4 vCPUs, summing to 81 s.", "Its runs, timed or not, include those on the perfect crystal, and the semilocal search for the defect's structures."]}}